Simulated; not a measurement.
{"material": "amorphous SiO₂/largely crystalline HfO₂ with an oxide layer of 75% V and 25% Mg", "family": "dipole layers between amorphous silica and largely crystalline hafnia", "design": {"dopant": "Mg", "codopant": "V", "share": 75}, "added_cations_1e14_per_cm2": {"Mg": 1.81, "V": 5.44}, "method": "Learned potentials made this structure. NEP89 quenched the two films, and PET-MAD relaxed them, and then, with every mass set to 25 u, melted the middle of the stack at 5000 K, held it at 3200 K for 4.5 ps, cooled it to 1400 K in 9 ps and then to 100 K, and relaxed it. r²SCAN at 500 eV (PAW, Γ point, dipole correction) then relaxed it for up to 12 steps, towards 0.12 eV/Å. Atoms tagged 0 stayed where the potentials put them, and those tagged 2 moved as one body. The undoped stacks' and crystalline oxides' values were calculated beforehand in the DFT code, with the same PAW files. A threshold shift is the vacuum step of a blank, which is the same stack with a layer of HfO₂, less this stack's.", "check_against_measurements": "This method missed its check: for six elements, differences between mean shifts were 0.32 V off, where 0.25 was allowed and predicting no change gives 0.44. That supports a large change's direction, and not its size. The other quantities are unchecked. No measured shift was compared for V.", "limits": "There is no silicon channel, gate metal or fixed charge, and the layer was put at the interface by hand. The potentials have no explicit long-range electrostatics. PET-MAD's energies favour large dipoles more than r²SCAN's do, so it probably exaggerates differences between layers. The slab's free faces can set its gap. The melt's height is fixed by an assumed volume for each oxide, which the added thickness mostly repeats.", "note": "This is one small glass. Its step scatters from glass to glass by 0.6 to 1.2 V, depending on the layer, so only the mean of many is a prediction. A state's shares are as the DFT code divides it among the atoms, and another division would give other shares.", "zero_of_the_shifts": "The blank only adds HfO₂ to HfO₂, which should shift nothing, yet its vacuum step lies 0.26 ± 0.05 V from that of the stack with no layer, for an unknown cause. So the zero of these shifts is unsure by about that much, and those from the blank were mostly more negative than the measured ones. This layer's mean shift is negative from the blank and positive from the stack with no layer, so the calculation doesn't show which way it moves a threshold.", "threshold_shift_of_all_cells_V": {"mean": -0.154, "standard_error": 0.07, "cells": 122, "mean_from_the_stack_with_no_layer": 0.121}, "r2SCAN": {"vacuum_step_hafnia_less_silica_eV": -1.559, "slab_gap_eV": 2.5, "highest_filled_state_shares": {"O": 0.95, "Si": 0.0, "Hf": 0.05, "V": 0.0, "Mg": 0.0}, "lowest_empty_state_shares": {"O": 0.27, "Si": 0.0, "Hf": 0.01, "V": 0.71, "Mg": 0.0}, "threshold_shift_V": -0.085, "largest_force_left_eV_per_angstrom": 0.114, "dopants": {"Mg": {"effective_coordination_number": 4.57, "oxygen_bond_angstrom": 2.073, "share_of_its_oxygens_on_Si": 0.0, "share_of_its_oxygens_on_Hf": 0.89}, "V": {"effective_coordination_number": 3.8, "oxygen_bond_angstrom": 1.709, "share_of_its_oxygens_on_Si": 0.1, "share_of_its_oxygens_on_Hf": 0.52}}, "Si_O_Si_bridges": 47, "oxygens_on_one_Si": 2, "O_O_bonds": 0}, "structure_from_the_learned_potentials": {"cell_angstrom": [10.5, 10.5, 29.0], "elements": "O Si Si O O Si Si O O Si O O Si O O O O O Si O O O O O O O O O Si O O Si O O O Si Si O O O Si O O O Si O O Si O O Si Si Si O Si O O O O Si O O Si Si Si O Si Si O O O O O O Hf O Hf Hf O O O O Hf Hf O Hf O O O O O O Hf Hf O O Hf Hf O O Hf O O Hf Hf O O O O Hf Hf O O Hf O O Hf O O O O O Hf O O Hf O Hf O Hf O O O O Hf O O O Hf O O O O Hf O O O O V O O Mg O O O O V V V O O O O V O V O O Mg", "tags": "0111010000010110100011110101010100000000111101111010001110010101110110011122112221212211122212112211221222211112112111221212121112222212112211211111111111111111111111111", "positions_angstrom": [[0.079, 10.281, 7.39], [7.122, 3.174, 12.283], [7.016, 5.704, 10.523], [1.178, 3.592, 9.496], [1.404, 2.57, 7.187], [6.921, 3.346, 8.825], [5.028, 10.358, 6.755], [2.867, 2.865, 5.076], [10.083, 4.404, 7.41], [9.795, 4.608, 5.799], [2.537, 8.238, 8.159], [8.385, 2.947, 9.478], [1.362, 2.436, 5.565], [9.101, 8.954, 11.504], [4.619, 0.492, 10.712], [9.0, 10.304, 5.231], [7.973, 6.978, 10.253], [5.268, 10.115, 8.334], [1.043, 3.939, 7.986], [8.203, 4.44, 5.448], [8.694, 9.126, 8.878], [5.665, 6.295, 11.17], [0.177, 2.504, 11.411], [0.742, 8.847, 9.982], [4.459, 1.349, 6.451], [0.887, 9.775, 12.563], [0.972, 0.906, 5.175], [4.42, 8.325, 10.056], [0.024, 10.211, 5.753], [1.54, 4.666, 11.825], [4.045, 9.175, 6.222], [4.688, 2.121, 10.802], [6.815, 3.069, 7.231], [0.403, 8.743, 5.232], [2.076, 5.134, 7.592], [9.358, 0.05, 8.443], [3.682, 5.298, 7.814], [0.218, 3.483, 5.038], [10.279, 6.094, 5.349], [7.656, 1.917, 5.112], [4.284, 6.773, 10.511], [0.546, 7.204, 12.069], [6.136, 1.567, 15.343], [3.106, 2.626, 10.988], [0.621, 7.326, 5.972], [3.964, 5.629, 9.377], [5.048, 6.8, 14.148], [5.235, 9.715, 9.901], [6.703, 9.397, 10.515], [2.228, 7.192, 5.761], [0.201, 8.717, 11.539], [4.264, 2.882, 5.922], [7.805, 0.562, 5.976], [8.265, 0.832, 7.522], [9.271, 2.133, 10.622], [5.612, 2.617, 9.525], [6.786, 4.945, 9.104], [6.435, 10.212, 5.972], [4.238, 3.925, 7.18], [1.586, 6.213, 11.341], [4.31, 6.599, 7.06], [1.248, 6.375, 9.746], [3.308, 7.849, 6.77], [1.577, 3.263, 11.005], [1.145, 7.737, 8.847], [9.728, 0.825, 9.791], [7.058, 3.302, 5.66], [8.091, 8.601, 10.289], [3.096, 6.735, 11.594], [5.545, 3.432, 5.043], [0.199, 7.421, 7.556], [8.167, 2.011, 11.814], [9.784, 7.239, 20.352], [2.874, 4.184, 16.56], [4.228, 3.734, 22.436], [0.346, 3.736, 23.91], [5.614, 8.896, 19.846], [2.754, 7.548, 18.156], [5.643, 5.488, 21.953], [3.114, 5.483, 22.148], [2.788, 0.232, 23.959], [4.222, 9.011, 18.414], [6.891, 1.982, 23.536], [0.903, 5.63, 19.955], [8.365, 5.484, 22.148], [6.892, 8.982, 23.536], [5.677, 9.229, 15.08], [1.732, 7.522, 19.966], [7.441, 2.286, 18.94], [8.037, 7.232, 23.96], [5.597, 3.736, 23.908], [5.641, 1.986, 21.951], [3.321, 3.717, 18.514], [1.643, 8.981, 23.538], [1.837, 3.612, 19.968], [9.741, 3.578, 20.223], [1.642, 5.482, 23.539], [4.229, 7.234, 22.437], [3.979, 0.24, 16.49], [9.093, 6.44, 16.343], [1.642, 1.983, 23.536], [0.346, 0.236, 23.91], [1.688, 9.302, 18.101], [9.48, 3.733, 22.436], [9.478, 7.235, 22.436], [0.346, 7.238, 23.912], [0.392, 1.987, 21.953], [5.584, 2.676, 12.062], [9.67, 0.323, 20.322], [8.826, 3.775, 18.364], [5.785, 5.638, 19.636], [3.115, 8.982, 22.148], [9.005, 1.68, 15.477], [0.485, 1.912, 16.302], [8.038, 0.232, 23.959], [1.719, 0.313, 20.067], [8.356, 0.286, 18.704], [9.813, 1.712, 18.136], [2.787, 7.23, 23.961], [3.114, 1.985, 22.147], [1.518, 2.665, 14.713], [8.364, 8.984, 22.148], [3.112, 0.262, 18.56], [2.788, 3.732, 23.962], [7.625, 5.121, 19.159], [9.478, 0.234, 22.435], [2.902, 8.66, 14.277], [5.756, 1.855, 19.882], [7.528, 3.651, 16.585], [4.227, 0.234, 22.436], [5.596, 0.238, 23.909], [0.393, 5.488, 21.954], [8.364, 1.984, 22.146], [5.596, 7.237, 23.912], [0.389, 9.055, 19.775], [0.393, 8.987, 21.952], [4.393, 0.257, 20.286], [6.907, 0.022, 20.049], [6.893, 5.482, 23.538], [5.643, 8.986, 21.953], [4.523, 7.182, 20.323], [4.745, 3.758, 20.241], [8.038, 3.732, 23.961], [0.616, 1.987, 19.827], [4.996, 4.974, 17.93], [3.617, 4.586, 14.179], [10.133, 5.505, 18.431], [0.942, 0.143, 15.44], [5.586, 0.103, 16.138], [2.614, 5.611, 18.811], [1.868, 1.932, 17.913], [8.638, 7.034, 18.693], [0.946, 5.411, 14.899], [9.301, 9.044, 18.448], [3.956, 7.167, 16.425], [10.29, 3.845, 16.71], [4.36, 7.995, 14.951], [2.21, 4.216, 14.945], [7.591, 2.574, 15.337], [6.671, 10.364, 17.423], [7.372, 3.463, 13.861], [7.531, 4.58, 11.577], [4.434, 1.957, 18.392], [1.206, 9.369, 14.294], [0.179, 8.248, 14.663], [0.053, 5.763, 16.489], [6.767, 7.496, 19.117], [1.184, 6.95, 17.001], [4.551, 5.291, 15.993]]}, "structure_after_r2SCAN": {"cell_angstrom": [10.5, 10.5, 29.0], "elements": "O Si Si O O Si Si O O Si O O Si O O O O O Si O O O O O O O O O Si O O Si O O O Si Si O O O Si O O O Si O O Si O O Si Si Si O Si O O O O Si O O Si Si Si O Si Si O O O O O O Hf O Hf Hf O O O O Hf Hf O Hf O O O O O O Hf Hf O O Hf Hf O O Hf O O Hf Hf O O O O Hf Hf O O Hf O O Hf O O O O O Hf O O Hf O Hf O Hf O O O O Hf O O O Hf O O O O Hf O O O O V O O Mg O O O O V V V O O O O V O V O O Mg", "tags": "0111010000010110100011110101010100000000111101111010001110010101110110011122112221212211122212112211221222211112112111221212121112222212112211211111111111111111111111111", "positions_angstrom": [[0.079, 10.281, 7.39], [7.095, 3.144, 12.329], [7.003, 5.682, 10.558], [1.156, 3.574, 9.492], [1.404, 2.57, 7.187], [6.9, 3.326, 8.833], [5.028, 10.358, 6.755], [2.867, 2.865, 5.076], [10.083, 4.404, 7.41], [9.795, 4.608, 5.799], [2.537, 8.238, 8.159], [8.357, 2.927, 9.496], [1.362, 2.436, 5.565], [9.08, 8.916, 11.498], [4.618, 0.469, 10.721], [9.0, 10.304, 5.231], [7.962, 6.948, 10.25], [5.268, 10.115, 8.334], [1.043, 3.939, 7.986], [8.203, 4.44, 5.448], [8.704, 9.117, 8.875], [5.653, 6.292, 11.189], [0.159, 2.501, 11.418], [0.748, 8.825, 10.012], [4.459, 1.349, 6.451], [0.808, 9.693, 12.657], [0.972, 0.906, 5.175], [4.412, 8.314, 10.045], [0.024, 10.211, 5.753], [1.549, 4.646, 11.805], [4.045, 9.175, 6.222], [4.673, 2.098, 10.797], [6.815, 3.069, 7.231], [0.403, 8.743, 5.232], [2.076, 5.134, 7.592], [9.358, 0.05, 8.443], [3.682, 5.298, 7.814], [0.218, 3.483, 5.038], [10.279, 6.094, 5.349], [7.656, 1.917, 5.112], [4.28, 6.768, 10.511], [0.521, 7.152, 12.066], [6.01, 1.325, 15.331], [3.088, 2.592, 10.97], [0.621, 7.326, 5.972], [3.962, 5.622, 9.379], [4.78, 6.615, 14.207], [5.229, 9.702, 9.895], [6.698, 9.372, 10.492], [2.228, 7.192, 5.761], [0.175, 8.67, 11.559], [4.264, 2.882, 5.922], [7.805, 0.562, 5.976], [8.265, 0.832, 7.522], [9.248, 2.121, 10.639], [5.587, 2.59, 9.513], [6.764, 4.919, 9.142], [6.435, 10.212, 5.972], [4.238, 3.925, 7.18], [1.581, 6.19, 11.325], [4.31, 6.599, 7.06], [1.245, 6.363, 9.734], [3.308, 7.849, 6.77], [1.564, 3.242, 10.994], [1.147, 7.733, 8.849], [9.716, 0.818, 9.8], [7.058, 3.302, 5.66], [8.082, 8.572, 10.272], [3.08, 6.737, 11.584], [5.545, 3.432, 5.043], [0.199, 7.421, 7.556], [8.151, 1.996, 11.839], [9.588, 6.992, 20.528], [2.676, 3.964, 16.758], [4.055, 3.493, 22.618], [0.173, 3.496, 24.092], [5.405, 8.651, 20.03], [2.559, 7.306, 18.314], [5.47, 5.248, 22.135], [2.94, 5.243, 22.33], [2.615, -0.008, 24.141], [4.031, 8.769, 18.579], [6.718, 1.742, 23.718], [0.682, 5.371, 20.122], [8.192, 5.244, 22.33], [6.719, 8.742, 23.718], [5.508, 8.968, 15.23], [1.527, 7.273, 20.117], [7.264, 2.061, 19.14], [7.864, 6.992, 24.142], [5.424, 3.496, 24.09], [5.468, 1.746, 22.133], [3.132, 3.49, 18.715], [1.47, 8.741, 23.72], [1.654, 3.368, 20.158], [9.564, 3.367, 20.372], [1.469, 5.242, 23.721], [4.056, 6.994, 22.619], [3.876, 0.055, 16.67], [8.896, 6.215, 16.466], [1.469, 1.742, 23.718], [0.173, -0.004, 24.092], [1.502, 9.069, 18.282], [9.306, 3.493, 22.618], [9.305, 6.995, 22.618], [0.173, 6.998, 24.094], [0.218, 1.747, 22.135], [5.56, 2.66, 12.057], [9.479, 0.098, 20.492], [8.618, 3.537, 18.504], [5.602, 5.405, 19.826], [2.942, 8.742, 22.33], [8.848, 1.499, 15.554], [0.301, 1.69, 16.467], [7.865, -0.008, 24.141], [1.538, 0.084, 20.244], [8.176, 0.05, 18.86], [9.621, 1.474, 18.287], [2.614, 6.99, 24.143], [2.941, 1.745, 22.329], [1.365, 2.44, 14.901], [8.191, 8.744, 22.33], [2.932, 0.026, 18.736], [2.615, 3.492, 24.144], [7.428, 4.899, 19.27], [9.305, -0.006, 22.617], [2.705, 8.516, 14.465], [5.574, 1.617, 20.062], [7.321, 3.378, 16.71], [4.054, -0.006, 22.617], [5.423, -0.003, 24.091], [0.22, 5.248, 22.136], [8.191, 1.744, 22.328], [5.422, 6.996, 24.094], [0.206, 8.813, 19.949], [0.22, 8.746, 22.134], [4.207, 0.014, 20.466], [6.706, -0.229, 20.169], [6.72, 5.242, 23.72], [5.47, 8.746, 22.135], [4.326, 6.935, 20.498], [4.572, 3.532, 20.422], [7.865, 3.492, 24.143], [0.423, 1.746, 20.0], [4.785, 4.771, 18.124], [3.444, 4.371, 14.383], [9.939, 5.285, 18.572], [0.735, -0.076, 15.599], [5.459, -0.102, 16.22], [2.387, 5.372, 18.977], [1.677, 1.696, 18.088], [8.447, 6.805, 18.861], [0.754, 5.178, 15.062], [9.114, 8.803, 18.63], [3.768, 6.932, 16.563], [10.095, 3.618, 16.87], [4.156, 7.785, 15.09], [2.03, 3.997, 15.141], [7.434, 2.378, 15.394], [6.556, 10.199, 17.493], [7.296, 3.341, 13.934], [7.498, 4.564, 11.638], [4.246, 1.733, 18.591], [1.029, 9.212, 14.391], [-0.002, 8.07, 14.688], [-0.146, 5.546, 16.644], [6.579, 7.27, 19.31], [0.984, 6.737, 17.144], [4.362, 5.063, 16.179]]}, "run_times": ["melt and quench of 2 cells with the learned potential PET-MAD, 64 runs (169 atoms): 4,422 to 5,879 s each on 4 vCPUs (AMD EPYC).", "r²SCAN relaxation, 128 runs (169 atoms): 109 to 1,428 s each on 16 vCPUs (AMD EPYC, Intel Xeon).", "HSE06 single point, 4 runs (169 atoms): 686 to 1,022 s each on 16 vCPUs (AMD EPYC)."]}